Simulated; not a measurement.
{"formula": "NaAlF4", "space_group": "Cmcm", "property": "surface energy and band edges", "of": {"face": "(1 0 0)", "termination": "NaAlF4, with NaAlF4 at 1.81 Å beneath it as cut"}, "method": {"name": "r²SCAN on a slab, with HSE06 for the band edges that are marked so", "program": "dft", "known_error": "In our tests on ten faces, ionisation energies were on average 0.4 eV off in HSE06 and 0.8 in r²SCAN, and up to 1.1 and 1.7 too low (MgO), and seven faces' affinities 0.3 and 0.4 eV off on average, and up to 0.9 and 1.2; the surface energy is untested."}, "notes": ["The band edges are the crystal's own, and leave out the face's states in the gap.", "The cut breaks 10.2 Na–F (2.31 Å) and 5.1 Al–F (1.81 Å) bonds per nm², for the two new faces together.", "The slab is bare and stoichiometric. A learned potential (PET-OMat) chose its cut and starting positions, from which r²SCAN relaxed it, with its middle held. A reconstruction may have been missed.", "The remaining notes are on the crystal's structure and ground state.", "The gap of a halide in r²SCAN is typically 25 to 35% too narrow, by our tests."], "caution": "Some of these results are doubtful; see the notes after them.", "values": {"surface_energy_J_per_m2": 0.75, "ionisation_energy_eV": 8.46, "electron_affinity_eV": 0.72, "ionisation_energy_hse06_eV": 9.59, "electron_affinity_hse06_eV": 0.4, "gap_at_face_eV": 6.3, "filled_surface_states_above_valence_top_eV": 0.74, "empty_surface_states_below_conduction_bottom_eV": 0.71, "tensile_surface_stress_averaged_over_directions_N_per_m": 0.7, "outer_atoms_move_out_from_slab_middle_A": {"Al": -0.12, "F": {"least": -0.02, "greatest": 0.34}, "Na": -0.15}}, "structure": {"cell": {"a": 3.622, "b": 14.913, "c": 5.251}, "sites": [["Na", "4c", 0, 0.3046, 0.25], ["Al", "4c", 0, 0.0852, 0.25], ["F", "4a", 0, 0, 0], ["F", "4c", 0, 0.581, 0.25], ["F", "8f", 0, 0.1701, 0.487]], "relaxed_in": "r²SCAN", "starting_structure": "a measured one from the Crystallography Open Database", "slab": {"atoms": 108, "thickness_A": 16.3, "surface_cell": {"a": 5.25, "b": 14.91, "gamma": 90.0}}}, "ground_state": {"method": "r²SCAN", "program": "dft", "energy_above_hull_meV_per_atom": 2, "magnetic_order": "none"}, "notes_on_the_results": {"notes": ["The lowest of the face's empty states lies only 1.43 eV under the vacuum level, and so may reach well outside the face.", "The gap is wider than any in our tests, so the band edges may be off by more than in those."]}, "run_times": {"this_property": ["The learned potential PET-OMat, first guess at the structure, which DFT may not use (12 atoms): 10 s on 4 vCPUs (AMD EPYC).", "The learned potential PET-OMat, screening and relaxations of candidate slabs, 3 runs (at most 128 atoms): from 92 s (1 face) to 15 min (14 faces) on 16 vCPUs (AMD EPYC), summing to 20 min.", "r²SCAN relaxation in a fixed cell, 8 runs (cell with vacuum): from 6 s (36 atoms, 20 k-points, 2 steps) to 49 s (108 atoms, 8 k-points, 7 steps) on 16 vCPUs (AMD EPYC), summing to 3.4 min.", "r²SCAN single point, 9 runs: from 7 s (24 atoms, 45 k-points) to 23 s (36 atoms, 24 k-points, cell with vacuum) on 4 vCPUs, summing to 2.3 min.", "r²SCAN single point, 7 runs (cell with vacuum): from 8 s (48 atoms, 4 k-points) to 30 s (72 atoms, 12 k-points) on 16 vCPUs, summing to 2.4 min.", "r²SCAN single point with band energies, 4 runs (cell with vacuum): from 16 s (36 atoms, 24 k-points, bands at 33 k-points) to 70 s (108 atoms, 8 k-points, bands at 18 k-points) on 16 vCPUs, summing to 2.6 min.", "r²SCAN single point with band energies, 2 runs (12 atoms, bands at 1 k-point): 5 s (36 k-points) and 5 s (48 k-points) on 4 vCPUs (AMD EPYC).", "HSE06 single point, 5 runs: from 6 s (12 atoms, 36 k-points) to 54 s (72 atoms, 3 k-points, cell with vacuum) on 16 vCPUs, summing to 2.6 min.", "Together these used 8.4 vCPU-hours.", "These runs were for 4 cuts of its faces together."]}}